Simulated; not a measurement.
{"formula": "Ca2Ni12P7", "space_group": "P-6", "property": "Bader charges", "method": {"name": "r²SCAN, with Bader's analysis of the density", "program": "our DFT code", "known_error": "In our tests on over 100 crystals, our DFT code's and VASP's mean charges of an element differed by 0.01 e in the median, and by about 0.3 e at most, in perchlorates, where our DFT code's match a calculation with all the electrons."}, "notes": ["Sites are numbered by element in the order of the structure's list, and are given only where an element's atoms differ by 0.05 e or more.", "A Bader charge is not an oxidation state: in a salt it's usually smaller, and in an alloy it also counts how the atoms share the space.", "Our own script averages the atoms' charges, and gives any maximum of the density on a bond between two like atoms of a non-metal or metalloid to those atoms.", "Electrons between the atoms, as in an electride, count as an atom's unless the density has a maximum there."], "values": {"mean_charges_e": {"Ca": 1.34, "Ni": 0.13, "P": -0.6}, "charges_of_unlike_sites_e": {"Ni1": 0.06, "Ni2": 0.09, "Ni3": 0.05, "Ni4": 0.31, "P1": -0.37, "P2": -0.63, "P3": -0.66}, "mean_basin_volumes_Å3": {"Ca": 11.5, "Ni": 10.8, "P": 14.9}}, "structure": {"cell": {"a": 9.007, "c": 3.651}, "sites": [["Ca", "1a", 0, 0, 0], ["Ca", "1d", "1/3", "2/3", 0.5], ["Ni", "3j", 0.0989, 0.393, 0], ["Ni", "3j", 0.3929, 0.2118, 0], ["Ni", "3k", 0.0466, 0.7627, 0.5], ["Ni", "3k", 0.5472, 0.1201, 0.5], ["P", "1e", "2/3", "1/3", 0], ["P", "3j", 0.0744, 0.6294, 0], ["P", "3k", 0.2643, 0.038, 0.5]], "relaxed_in": "r²SCAN", "starting_structure": "a calculated one from the Materials Cloud three-dimensional crystals database, as copied in the data set Massive Atomic Diversity"}, "ground_state": {"method": "r²SCAN", "program": "our DFT code", "energy_above_hull_meV_per_atom": 17, "magnetic_order": "none"}, "run_times": {"this_property": ["Our DFT code, r²SCAN single point with Bader charges (21 atoms, 504 k-points): 43 s on 16 vCPUs (AMD EPYC)."]}}